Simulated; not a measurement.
{"formula": "BaYCuTe3", "space_group": "P2_1/m", "property": "refractive index and optical absorption", "method": {"name": "r²SCAN+rVV10 by independent particles, moved to HSE06's gap, without excitons, local fields, phonons or spin–orbit coupling", "program": "dft", "known_error": "In our tests on 54 crystals with direct gaps over 1.2 eV, it missed the refractive index measured below the gap by 3% on average, while Abbe numbers were about a quarter too high, and absorption near the edge was often only half the measured."}, "notes": ["If p, d or f levels of Te form a band edge, spin–orbit coupling mixes them, which can brighten a weak or forbidden transition, though not one that parity forbids, and can shrink the spread between polarisations.", "The onsets share the error of HSE06's gap. In our tests on 80 compounds of Cu or Ag, HSE06 missed the measured gap by 0.35 eV on average, and was usually too narrow.", "The remaining notes are on the crystal's structure and ground state.", "r²SCAN+rVV10 puts Cu's and Ag's filled d levels too high, so such a compound's gap is typically 0.6 to 1.1 eV too narrow, and can close."], "caution": "Some of these results are doubtful; see the notes after them.", "values": {"refractive_index_at_long_wavelengths": 2.75, "electronic_permittivity": 7.55, "refractive_index_at_589_nm": 3.14, "refractive_index_at_589_nm_by_polarisation": {"at 37° from a": 2.98, "along b": 3.17, "at 52° from c": 3.26}, "birefringence_at_long_wavelengths": 0.126, "birefringence_at_589_nm": 0.28, "abbe_number": null, "onset_of_direct_absorption_at_1_per_μm_eV": 1.96, "onset_above_band_gap_eV": 0.93, "onset_of_direct_absorption_at_10_per_μm_eV": 2.7, "direct_absorption_at_589_nm_per_μm": 1.2, "efficiency_of_an_ideal_solar_cell_0.5_μm_thick_by_direct_absorption_percent": 13.7}, "structure": {"cell": {"a": 9.337, "b": 4.401, "c": 9.774, "beta": 105.12}, "sites": [["Ba", "2e", 0.1903, 0.25, 0.2473], ["Y", "2e", 0.6745, 0.25, 0.1576], ["Cu", "2e", 0.0759, 0.25, 0.5827], ["Te", "2e", 0.1054, 0.25, 0.8641], ["Te", "2e", 0.5521, 0.25, 0.8295], ["Te", "2e", 0.7847, 0.25, 0.4759]], "relaxed_in": "r²SCAN+rVV10", "starting_structure": "a calculated one from the Alexandria database"}, "ground_state": {"method": "r²SCAN+rVV10", "program": "dft", "energy_above_hull_meV_per_atom": 27, "magnetic_order": "none"}, "notes_on_the_results": {"notes": ["Every transition is moved up by 0.47 eV, which makes the least direct gap 1.03 eV, as in HSE06. That is also its band gap.", "The transition across r²SCAN+rVV10's least direct gap, at Γ, is forbidden or nearly so: its Kane energy 2|p|²/m is under 0.01 eV. The first transition at that point whose mean Kane energy is 1 eV or more lies 1.56 eV higher.", "Direct absorption that is under 1 per μm, but can still matter in a thick piece, begins at the least direct gap of 1.03 eV.", "Some polarisation reaches 1 per μm at 1.67 eV, and at 2.18 eV all of them do, a spread of 0.51 eV. The first polarisation lies at 31° from c and the last along b, 90° apart.", "Up to 8 eV, the mean ε₂, smoothed by 0.1 eV, has peaks of 8.8 at 2.9 eV and 8.9 at 5.8 eV.", "Light of 589 nm lies above the direct gap, so the index there is the real part of a complex one, which we haven't tested and which can change fast with the wavelength. The mean index rises by 0.5474 from 656 to 486 nm, for an Abbe number of 3.9, which doesn't count, since the crystal absorbs at or near those wavelengths.", "Sunlight (AM1.5G) offers 46.6 mA/cm² above the band gap of 1.03 eV, of which a film 500 nm thick on a mirror, with no reflection at its front, absorbs 20.8. With only the radiative loss of a perfect absorber with that gap, a film's efficiency would be 13.7%.", "Spin–orbit coupling, which is left out, narrows the least direct gap by 0.16 eV, and may move the onsets by as much. The absorption at 589 nm could then be much stronger.", "The remaining notes are on the crystal's structure and ground state.", "The crystal lies 27 meV per atom above another structure of this formula, a measured one (COD 1522271) in space group Cmcm."]}, "run_times": {"this_property": ["HSE06 single point with band energies (12 atoms, 48 k-points, bands at 3 k-points): 26 s on 32 vCPUs (AMD EPYC).", "HSE06 single point (12 atoms, 48 k-points): 22 s on 32 vCPUs (AMD EPYC).", "r²SCAN+rVV10 single point with independent-particle optics (12 atoms, 80 k-points, 176 bands, k·p interpolation between the k-points): 46 s on 16 vCPUs (AMD EPYC).", "r²SCAN+rVV10 single point with independent-particle optics (12 atoms, 80 k-points, 1 k-point for the optics, 40 empty bands): 27 s on 16 vCPUs (AMD EPYC).", "Together these used 45 vCPU-minutes."]}}